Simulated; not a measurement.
{"formula": "Ag2ZnSiSe4", "space_group": "I-4", "property": "large polarons", "method": {"name": "r²SCAN, by Fröhlich's model and Feynman's solution of it, from the band masses, the Born charges and the vibrations at Γ", "program": "dft", "known_error": "In our tests on six simple semiconductors and halides, the electrons' coupling lay within 20% of the value that follows from measurements in five (listed by Devreese, arXiv:cond-mat/0004497) and was half of it in CuCl (whose measured phonon we took from memory), and holes, edges of d or f bands and compounds of Pb, Bi or Po weren't tested."}, "notes": ["Spin–orbit coupling is left out. Where the edge is made of the p, d or f levels of Se, it can change a mass severalfold, and the other values change with the mass.", "Masses are in electron masses, at the polar phonons' energy from each band edge, and α is the Fröhlich coupling. The model leaves out short-range forces, which can trap a carrier whatever its α.", "The remaining notes are on the crystal's structure and ground state.", "r²SCAN puts Cu's and Ag's filled d levels too high, so such a compound's gap is typically 0.6 to 1.1 eV too narrow, and can close."], "caution": "Some of these results are doubtful; see the notes after them.", "values": {"electron_frohlich_coupling": 0.359, "electron_polaron_binding_meV": 9.2, "electron_polaron_mass_m_e": 0.15, "hole_frohlich_coupling": null, "hole_polaron_binding_meV": null, "hole_polaron_mass_m_e": null, "mean_longitudinal_polar_phonon_meV": 25}, "structure": {"cell": {"a": 5.981, "c": 10.79}, "sites": [["Ag", "2a", 0, 0, 0], ["Ag", "2c", 0, 0.5, 0.25], ["Zn", "2b", 0, 0, 0.5], ["Si", "2d", 0, 0.5, 0.75], ["Se", "8g", 0.2096, 0.2645, 0.6295]], "relaxed_in": "r²SCAN", "starting_structure": "a calculated one, made by putting other elements into a structure from the Materials Project or the Crystallography Open Database and relaxing it with the learned potential PET-OMat"}, "ground_state": {"method": "r²SCAN", "program": "dft", "energy_above_hull_meV_per_atom": 6, "magnetic_order": "none"}, "notes_on_the_results": {"notes": ["ε∞ is 7.06 and ε₀ is 9.81, and 1/ε∞ − 1/ε₀, as a mean over directions, is 0.0396. The longitudinal polar modes that screen most lie between 17 and 51 meV. One mean stands for them only roughly.", "Electrons, at Γ: the conductivity mass is 0.14, and α uses ⟨√m⟩² = 0.14. Summed over the polar modes, α is 0.36, and with a mean phonon of 25 meV the length √(ħ/2mω) is 32.8 Å. The polaron is bound by 9.2 meV, and its mass is 0.15.", "Holes, at Γ: the conductivity mass is 0.53, and α uses ⟨√m⟩² = 0.76. Summed over the polar modes, α is 0.84, and with a mean phonon of 25 meV the length √(ħ/2mω) is 14.1 Å. The polaron is bound by 21.4 meV, and its mass is 0.66. With the band's anisotropy, the coupling is taken to add to the polaron's mass as α = 1.28 would in a round band. By direction and band, the masses run from about 0.18 to 1.7 or more, so one mass stands for them only roughly. None of these numbers for the holes counts as a value, since in r²SCAN another valley, or a flat stretch of the band, lies within 0.05 eV of their edge, and the model leaves that out.", "With so narrow a calculated gap, ε∞ and a light band's mass can be far off, and the polarons' values with them."]}, "run_times": {"this_property": ["r²SCAN DFPT Γ-point phonons, permittivity and Born charges with their ground state (8 atoms, 128 k-points, 192-point k-mesh for the field's response in a reduced basis): 6.8 min on 16 vCPUs (AMD EPYC).", "r²SCAN single point with band energies, 4 runs (8 atoms, 4×4×4 k-mesh): from 16 s (bands at 15 k-points) to 29 s (bands at 49 k-points) on 4 vCPUs, summing to 90 s.", "Together these used 1.9 vCPU-hours."]}}